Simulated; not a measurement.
{"formula": "La8GaBi5", "space_group": "I-4", "property": "orbital make-up of the electronic states", "method": {"name": "r²SCAN+rVV10, with Löwdin's projections of the states", "program": "our DFT code", "known_error": "In our tests on 61 crystals, our DFT code and VASP agreed within 0.05 eV on a centre and 1 point on a share nine times in ten, but another choice of orbitals often changes a share by 10 to 60% of itself, and typically moves a centre by 0.1 eV, or by 0.3 for an early metal's d and 0.7 for a metal's p."}, "notes": ["Our DFT code projects the states on free atoms' orbitals, made orthogonal by Löwdin's method, and our own script averages over energy, so counts and shares are approximate.", "A shell's centre is the mean energy of the middle 80% of its filled states, over all its element's atoms, and its marks are the means around their 10% and 90% points. Its count includes its share of the bonds, so a formally empty shell has one too.", "Energies are from the Fermi level, and states are counted down to −12 eV, or −17 for La 5d, Ga 4s, Ga 4p, Bi 6s and Bi 6p. A shell may have gaps between its marks, so its centre is a mean and needn't be a level. Weight in a distant band can pull a mark far out, and the centre too.", "Densities of states are of both spins, and are converged to about 5%, except beside narrow peaks and in dips. Those at the Fermi level are averaged over about 0.1 eV, so beside a steep edge they take in its tail.", "The rest of the states lies in shells that aren't named, such as most elements' outer s, or in no orbital, as between the atoms. Most metals' empty p shells aren't projected on, so their neighbours' counts and shares take in part of that weight.", "The d shell of La is wide enough to take in part of the neighbours' states, so its weight in the filled states and at the Fermi level can be too high.", "The f shell of La is empty in the free atom, so its count is mixed in from other states, and its weight in the filled states and at the Fermi level depends much on the projection.", "These states are calculated without spin–orbit coupling, which would split Bi 6p."], "caution": "The crystal's structure or ground state is in some doubt; see the notes after the results.", "values": {"filled_shells": {"La 5d": {"electrons_per_atom": 2.1, "centre_eV": -1.91, "lower_mark_eV": null, "upper_mark_eV": -0.3}, "La 4f": {"electrons_per_atom": 0.1, "centre_eV": -1.49, "lower_mark_eV": -3.7, "upper_mark_eV": -0.2}, "Ga 4s": {"electrons_per_atom": 1.2, "centre_eV": -5.65, "lower_mark_eV": -5.7, "upper_mark_eV": -4.7}, "Ga 4p": {"electrons_per_atom": 2.3, "centre_eV": -0.96, "lower_mark_eV": -2.3, "upper_mark_eV": -0.5}, "Bi 6s": {"electrons_per_atom": 1.6, "centre_eV": -10.89, "lower_mark_eV": -11.1, "upper_mark_eV": -10.7}, "Bi 6p": {"electrons_per_atom": 3.6, "centre_eV": -2.48, "lower_mark_eV": -3.5, "upper_mark_eV": -1.6}}, "states_at_the_fermi_level_per_eV_per_atom": 0.73, "mean_states_per_eV_per_atom_in_ranges_from_the_fermi_level": {"−1.5 to 0 eV": 0.49, "−0.3 to 0 eV": 0.59, "0 to 0.3 eV": 0.93, "0 to 1.5 eV": 1.35}, "shares_at_the_fermi_level_percent": {"La 5d": 78, "La 4f": 7, "Bi 6p": 6, "Ga 4p": 2, "the rest": 6}, "states_at_the_fermi_level_per_eV_per_atom_of_its_element": {"La 5d": 1.0, "La 4f": 0.095, "Ga 4s": 0.008, "Ga 4p": 0.23, "Bi 6s": 0.008, "Bi 6p": 0.12}}, "structure": {"cell": {"a": 9.748, "c": 9.875}, "sites": [["La", "8g", 0.0699, 0.1773, 0.2974], ["La", "8g", 0.0708, 0.3052, 0.9483], ["Ga", "2a", 0, 0, 0], ["Bi", "2c", 0, 0.5, 0.25], ["Bi", "8g", 0.1193, 0.2518, 0.6221]], "relaxed_in": "r²SCAN+rVV10", "starting_structure": "a calculated one from the Alexandria database"}, "ground_state": {"method": "r²SCAN+rVV10", "program": "our DFT code", "energy_above_hull_meV_per_atom": 19, "magnetic_order": "ferromagnetic"}, "notes_on_the_results": {"notes": ["Part of La 5d lies far down, among the s bands, which pull its lower mark down to −6.0 eV, so that isn't given as a value.", "Within 1.5 eV of the Fermi level the density of states, per eV and atom and averaged over about 0.1 eV, is highest (4.10) at the upper end of that range. Within 1.5 eV of the Fermi level it is lowest (0.12) at −1.35 eV.", "The remaining notes are on the crystal's structure and ground state.", "DFT often gives a metal weak moments that the real one lacks, so this one's may not be real."]}, "run_times": {"this_property": ["Our DFT code, r²SCAN+rVV10 single point with density of states (14 atoms, 5×5×5 k-mesh, 10×10×10 k-mesh for the density of states, spin-polarised): 5.6 min on 16 vCPUs (AMD EPYC)."]}}